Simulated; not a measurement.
{"property": "hyperfine couplings of a paramagnetic defect, as ESR and ENDOR would see them", "host": "bixbyite In₂O₃", "formula": "In2O3", "defect": "Mg on a site of In next to Sn on a site of In", "symbol": "Mg_In–Sn_In", "charge": 1, "spin_S": "1/2", "lies_on": "site 1 of In's 2 kinds (6 O at a mean 2.18 Å in the crystal) and site 2 of In's 2 kinds (6 O at a mean 2.19 Å in the crystal)", "method": "Every coupling is calculated by DFT, and not measured, in the plane-wave PAW program VASP 6.6.1 (a patched build), with the tensors as in Szász, Hornos, Marsman and Gali (Phys. Rev. B 88, 075202). Each is under its method's name: the screened hybrid HSE06; DD-PBE0, an unscreened hybrid with a share of 1/ε∞ = 0.232 of exact exchange (with ε∞ from r²SCAN in our DFT code); the meta-GGA r²SCAN; or the GGA PBEsol. With less exact exchange a trapped carrier tends to spread further. The cell has 160 sites, on r²SCAN's lattice from our DFT code, with the Γ point alone, a cutoff of 405 eV and the PAW files In_d, Mg_pv, O and Sn_d_GW. The starting structure and the spin came from an earlier search over sites, shapes and spins, in r²SCAN and HSE06 in our DFT code. HSE06 relaxed it at that spin, aiming at forces under 0.05 eV/Å. Each method was then made self-consistent at that one structure and spin, from HSE06's orbitals. The contact term includes VASP's perturbative term for the core's polarisation at O, which VASP finds with a GGA's potential in every method. It leaves out the frozen core's polarisation at In, Mg and Sn. The calculation is scalar-relativistic, with no spin–orbit coupling, and so has no g shift and no orbital term. It has no vibrations either. Nuclear spins, moments and abundances are from EasySpin's table, after Stone (IAEA INDC(NDS)-0658 and 0650).", "lab_check": "For nuclei other than transition-metal guests' own, the method passed its check against 73 measured couplings of 45 centres: HSE06's median error in a coupling's size was 7%, with 65 within 30%. DD-PBE0's was 7%, r²SCAN's 10% and PBEsol's 19%. HSE06's median error in 16 measured quadrupole couplings' sizes was 8%, and 58 of 71 centres had the point group of their source's model. Signs weren't checked, and many of the measured values were read from abstracts or from others' tables. Another 8 measured centres have no finished calculation.", "known_error": "In tests in HSE06 on a few centres, the largest coupling of the atom with the most spin changed by up to 7% in a cell twice as large (5 centres, in SiC, AlN, Si₃N₄ and HfO₂), by up to 3% with a higher cutoff and finer grids (9 centres), and by under 1% when relaxed further (10). In the first two of those tests, weaker couplings changed by up to 11% and 6%. All of those were at the Γ point. For five more centres in smaller cells of InGaZnO₄, In₂O₃ and ZnO, three of them at a mean-value point, the higher cutoff and finer grids changed none by over 4%. In narrower gaps the spin reaches further, and the errors are larger: for Se⁺ in Si, in PBEsol, 512 sites on a mesh changed the nearest Si's coupling by about 20%, and a weaker one by over a factor of two. Each PAW file was tested on a few small radicals or free ions, against all-electron X2C in PySCF in the same functional, with the coupling's operator by our own code. Each isotope below has VASP's error in a for the worst test with s-like spin, and for the worst with pure p or d spin, whose a comes from polarisation alone, where there was such a test. Those errors are percentages of the all-electron HSE06 value, and a positive one lies on the side away from zero. With p or d spin, much of r²SCAN's and PBEsol's difference from HSE06 in a is this error in the core's treatment, so b and the atoms' spins compare the functionals more fairly. The field gradients weren't tested in that way. Quadrupole couplings of B, Zn, Ga, Ge and In may be somewhat off. Searching 61 defects again, with three times the random moves, found a lower state at 7 of their 183 stable charges (4%).", "definitions": "Couplings are for H = S·A·I, with the state's whole spin S, and include the sign of the isotope's magnetic moment. The isotropic part a is the contact term. The axial part b is half of the dipolar principal value of largest size, so an axial tensor has a + 2b along its axis and a − b across it. At g = 2, 28.0 MHz splits a line by 1 mT. Vzz is the electric field gradient's principal value of largest size, and η is |Vxx − Vyy|/|Vzz|. In the methods other than HSE06, b and Vzz are from the principal values whose axes lie nearest to HSE06's. An atom's spin is the net spin, in electrons, of all the space that is nearer to it than to any other atom, so a vacancy's is shared among its neighbours. The parts by angular momentum are those within its PAW sphere, which misses much of a diffuse orbital and can take in some of a neighbour's. Places are in Å from the defect's middle. They and the axes are in the Cartesian frame of the primitive cell below. A small v is a vacancy.", "structure_in_HSE06": {"in_words": "One Mg lies on a 6-fold site of In, with 6 O at 2.09 to 2.24 Å. One Sn lies on a 6-fold site of In, with 6 O at 2.06 to 2.10 Å. Those two atoms are 3.26 Å apart.", "atoms_as_element_x_y_z_spin": ["Mg -1.04 -0.03 1.25 -0.01", "Sn 1.04 0.03 -1.25 0.00", "O -0.29 1.33 -0.37 0.00", "O 0.16 -1.33 0.04 0.00", "O -2.74 0.82 2.13 0.76", "O 2.37 0.91 0.10 0.00", "O -0.25 -0.87 -2.63 0.00", "O -2.66 -0.90 0.24 0.15", "O 2.42 -1.28 -2.15 0.00", "O 1.96 1.38 -2.57 0.00", "O -0.01 1.42 2.44 0.03", "O -0.36 -1.33 2.80 0.00"]}, "spin_on_all_atoms_by_element": {"HSE06": {"In": -0.02, "Mg": -0.01, "O": 1.03, "Sn": 0.0}, "DD-PBE0": {"In": -0.02, "Mg": -0.01, "O": 1.03, "Sn": 0.0}, "r²SCAN": {"In": -0.02, "Mg": -0.01, "O": 1.03, "Sn": 0.0}, "PBEsol": {"In": -0.01, "Mg": -0.01, "O": 1.02, "Sn": 0.0}}, "isotopes": {"²⁵Mg": {"I": "5/2", "γ/2π_MHz/T": -2.608, "Q_barn": 0.199, "natural_abundance_percent": 10.0, "tests_on_radicals": {"with s-like spin": {"all_electron_a_in_HSE06_MHz": -177, "VASP's_error_percent": {"HSE06": 0, "r²SCAN": -6, "PBEsol": 0}}, "VASP's_error_in_b_in_HSE06_percent": 1}}, "¹¹⁹Sn": {"I": "1/2", "γ/2π_MHz/T": -15.966, "natural_abundance_percent": 8.59, "tests_on_radicals": {"with s-like spin": {"all_electron_a_in_HSE06_MHz": -4108, "VASP's_error_percent": {"HSE06": -2, "r²SCAN": -3, "PBEsol": 4}}, "with pure p spin": {"all_electron_a_in_HSE06_MHz": -1134, "VASP's_error_percent": {"HSE06": -9, "r²SCAN": -22, "PBEsol": 8}}, "VASP's_error_in_b_in_HSE06_percent": 0}}, "¹⁷O": {"I": "5/2", "γ/2π_MHz/T": -5.774, "Q_barn": -0.0256, "natural_abundance_percent": 0.038, "tests_on_radicals": {"with s-like spin": {"all_electron_a_in_HSE06_MHz": -275, "VASP's_error_percent": {"HSE06": 3, "r²SCAN": 15, "PBEsol": 6}}, "with pure p spin": {"all_electron_a_in_HSE06_MHz": -58.8, "VASP's_error_percent": {"HSE06": 5, "r²SCAN": 69, "PBEsol": 19}}, "VASP's_error_in_b_in_HSE06_percent": 2}}, "¹¹⁵In": {"I": "9/2", "γ/2π_MHz/T": 9.386, "Q_barn": 0.77, "natural_abundance_percent": 95.71, "tests_on_radicals": {"with s-like spin": {"all_electron_a_in_HSE06_MHz": 3007, "VASP's_error_percent": {"HSE06": -3, "r²SCAN": 0, "PBEsol": 1}}, "with pure p spin": {"all_electron_a_in_HSE06_MHz": -489, "VASP's_error_percent": {"HSE06": -3, "r²SCAN": 2, "PBEsol": -2}}, "VASP's_error_in_b_in_HSE06_percent": 0}}}, "about_the_shells": "No symmetry was imposed on the runs. The approximate point group has those of the crystal's operations that keep the nearby atoms within 0.07 Å (0.2 Å in a flexible network, if its bonds match), and the main spins and their couplings within 15%, in HSE06 or on a mesh if one was run. Spins and tensors are averaged over it, since the supercell and its k-point often have less symmetry than the defect. Where they split like nuclei by more than that, the group found is too low. A shell is the nuclei of one element that lie about as far from the defect's middle and whose principal values match within about 5% of the largest, by symmetry or by chance. Its values are their mean, and its place, neighbours and axis are those of one of them. Only the defect's own atoms, those with the most spin and the most strongly coupled are given, and none that lies nearly as close to the defect's image in the next cell. The values are for one frozen structure, whose spin can be gathered on fewer atoms than ESR finds. A real centre that hops or tunnels between like distortions shows their average, and one on another of the host's sites may differ.", "approximate_point_group": "C1", "shells": [{"nucleus": "²⁵Mg", "count": 1, "role": "the defect's own", "place_Å": "-1.04 -0.03 1.25", "from_the_nearest_atom_with_the_most_spin_Å": 2.09, "neighbours": "6 O at 2.09 to 2.24 Å", "spin_on_each_atom": {"HSE06": -0.008, "DD-PBE0": -0.008, "r²SCAN": -0.007, "PBEsol": -0.005}, "spin_in_its_sphere_in_HSE06": {"s": -0.002, "p": -0.002, "d": -0.001}, "isotropic_a_MHz": {"HSE06": 3.95, "DD-PBE0": 3.91, "r²SCAN": 3.56, "PBEsol": 3.07}, "axial_b_MHz": {"HSE06": -0.24, "DD-PBE0": -0.24, "r²SCAN": -0.17, "PBEsol": -0.14}, "principal_values_in_HSE06_MHz": [4.24, 4.16, 3.46], "axis_of_b_in_HSE06": "0.72 -0.47 -0.51", "quadrupole_coupling_eQVzz/h_MHz": {"HSE06": 5.31, "DD-PBE0": 5.28, "r²SCAN": 5.3, "PBEsol": 5.27}, "η_in_HSE06": 0.72}, {"nucleus": "¹¹⁹Sn", "count": 1, "role": "the defect's own", "place_Å": "1.04 0.03 -1.25", "from_the_nearest_atom_with_the_most_spin_Å": 5.13, "neighbours": "6 O at 2.06 to 2.10 Å", "spin_on_each_atom": {"HSE06": 0.0, "DD-PBE0": 0.0, "r²SCAN": 0.0, "PBEsol": 0.0}, "isotropic_a_MHz": {"HSE06": 3.54, "DD-PBE0": 3.6, "r²SCAN": 5.61, "PBEsol": 6.26}, "axial_b_MHz": {"HSE06": -0.27, "DD-PBE0": -0.27, "r²SCAN": -0.29, "PBEsol": -0.28}, "principal_values_in_HSE06_MHz": [3.93, 3.69, 3.01], "axis_of_b_in_HSE06": "0.80 -0.04 -0.60"}, {"nucleus": "¹⁷O", "count": 1, "role": "the one with the most spin in HSE06", "place_Å": "-2.74 0.82 2.13", "neighbours": "1 Mg at 2.09 Å and 2 In at 2.29 Å", "spin_on_each_atom": {"HSE06": 0.764, "DD-PBE0": 0.754, "r²SCAN": 0.66, "PBEsol": 0.54}, "spin_in_its_sphere_in_HSE06": {"s": 0.012, "p": 0.62}, "isotropic_a_MHz": {"HSE06": -48.3, "DD-PBE0": -46.5, "r²SCAN": -84.0, "PBEsol": -25.9}, "core's_part_of_a_in_HSE06_MHz": 98.5, "axial_b_MHz": {"HSE06": -114, "DD-PBE0": -113, "r²SCAN": -99.5, "PBEsol": -79.1}, "principal_values_in_HSE06_MHz": [-276, 66.4, 64.2], "axis_of_b_in_HSE06": "0.37 0.66 0.66", "quadrupole_coupling_eQVzz/h_MHz": {"HSE06": -13.0, "DD-PBE0": -12.9, "r²SCAN": -10.9, "PBEsol": -8.29}, "η_in_HSE06": 0.11}, {"nucleus": "¹¹⁵In", "count": 1, "place_Å": "-1.40 2.25 3.84", "from_the_nearest_atom_with_the_most_spin_Å": 2.6, "neighbours": "5 O at 2.09 to 2.19 Å", "spin_on_each_atom": {"HSE06": -0.004, "DD-PBE0": -0.004, "r²SCAN": -0.004, "PBEsol": 0.0}, "spin_in_its_sphere_in_HSE06": {"s": -0.007, "p": -0.006, "d": 0.006}, "isotropic_a_MHz": {"HSE06": -185, "DD-PBE0": -181, "r²SCAN": -177, "PBEsol": -113}, "axial_b_MHz": {"HSE06": 1.18, "DD-PBE0": 1.16, "r²SCAN": 0.82, "PBEsol": 1.31}, "principal_values_in_HSE06_MHz": [-187, -185, -183], "quadrupole_coupling_eQVzz/h_MHz": {"HSE06": -123, "DD-PBE0": -123, "r²SCAN": -116, "PBEsol": -115}, "η_in_HSE06": 0.48}, {"nucleus": "¹⁷O", "count": 1, "place_Å": "-2.66 -0.90 0.24", "from_the_nearest_atom_with_the_most_spin_Å": 2.55, "neighbours": "1 Mg at 2.09 Å and 3 In at 2.20 to 2.25 Å", "spin_on_each_atom": {"HSE06": 0.153, "DD-PBE0": 0.158, "r²SCAN": 0.198, "PBEsol": 0.217}, "spin_in_its_sphere_in_HSE06": {"s": 0.005, "p": 0.137}, "isotropic_a_MHz": {"HSE06": -29.1, "DD-PBE0": -28.1, "r²SCAN": -38.1, "PBEsol": -18.5}, "core's_part_of_a_in_HSE06_MHz": 22.3, "axial_b_MHz": {"HSE06": -25.7, "DD-PBE0": -26.5, "r²SCAN": -32.3, "PBEsol": -33.6}, "principal_values_in_HSE06_MHz": [-80.4, -3.56, -3.18], "axis_of_b_in_HSE06": "-0.14 0.67 0.73", "quadrupole_coupling_eQVzz/h_MHz": {"HSE06": -1.9, "DD-PBE0": -2.0, "r²SCAN": -2.7, "PBEsol": -3.08}, "η_in_HSE06": 0.77}, {"nucleus": "¹¹⁵In", "count": 1, "place_Å": "-1.48 -2.14 -1.21", "from_the_nearest_atom_with_the_most_spin_Å": 4.64, "neighbours": "6 O at 2.13 to 2.27 Å", "spin_on_each_atom": {"HSE06": 0.001, "DD-PBE0": 0.001, "r²SCAN": 0.002, "PBEsol": 0.004}, "spin_in_its_sphere_in_HSE06": {"s": -0.002, "d": 0.003}, "isotropic_a_MHz": {"HSE06": -69.7, "DD-PBE0": -69.2, "r²SCAN": -93.9, "PBEsol": -79.2}, "axial_b_MHz": {"HSE06": 3.38, "DD-PBE0": 3.58, "r²SCAN": 4.33, "PBEsol": 5.29}, "principal_values_in_HSE06_MHz": [-73.4, -72.8, -63.0], "axis_of_b_in_HSE06": "-0.47 0.62 0.63", "quadrupole_coupling_eQVzz/h_MHz": {"HSE06": 89.7, "DD-PBE0": 89.3, "r²SCAN": 83.9, "PBEsol": 84.6}, "η_in_HSE06": 0.82}, {"nucleus": "¹¹⁵In", "count": 1, "place_Å": "-4.08 2.58 1.57", "from_the_nearest_atom_with_the_most_spin_Å": 2.29, "neighbours": "6 O at 2.11 to 2.29 Å", "spin_on_each_atom": {"HSE06": -0.005, "DD-PBE0": -0.005, "r²SCAN": -0.005, "PBEsol": -0.004}, "spin_in_its_sphere_in_HSE06": {"s": -0.003, "p": -0.005, "d": -0.001}, "isotropic_a_MHz": {"HSE06": -59.8, "DD-PBE0": -58.8, "r²SCAN": -59.9, "PBEsol": -61.0}, "axial_b_MHz": {"HSE06": -2.34, "DD-PBE0": -2.29, "r²SCAN": -2.33, "PBEsol": -1.96}, "principal_values_in_HSE06_MHz": [-64.4, -58.2, -56.6], "axis_of_b_in_HSE06": "0.75 -0.60 0.29", "quadrupole_coupling_eQVzz/h_MHz": {"HSE06": 184, "DD-PBE0": 183, "r²SCAN": 166, "PBEsol": 155}, "η_in_HSE06": 0.53}, {"nucleus": "¹¹⁵In", "count": 1, "place_Å": "-4.06 -0.01 3.81", "from_the_nearest_atom_with_the_most_spin_Å": 2.29, "neighbours": "6 O at 2.16 to 2.29 Å", "spin_on_each_atom": {"HSE06": -0.005, "DD-PBE0": -0.005, "r²SCAN": -0.005, "PBEsol": -0.004}, "spin_in_its_sphere_in_HSE06": {"s": -0.002, "p": -0.004, "d": -0.001}, "isotropic_a_MHz": {"HSE06": -58.1, "DD-PBE0": -57.1, "r²SCAN": -59.6, "PBEsol": -63.5}, "axial_b_MHz": {"HSE06": -2.12, "DD-PBE0": -2.07, "r²SCAN": -2.07, "PBEsol": -1.74}, "principal_values_in_HSE06_MHz": [-62.4, -56.7, -55.3], "axis_of_b_in_HSE06": "-0.66 -0.28 0.70", "quadrupole_coupling_eQVzz/h_MHz": {"HSE06": 171, "DD-PBE0": 170, "r²SCAN": 156, "PBEsol": 154}, "η_in_HSE06": 0.46}], "agreement_between_methods": {"about": "Each is against HSE06. The overlap is 1 − Σ|s − s′|/Σ(|s| + |s′|) over all atoms, and is 1 where their spins are the same. The counts and the mean are over the shells above that have a principal value of 5 MHz or more in HSE06, and the mean is of the changes' sizes, in the principal value whose axis lies nearest to that of HSE06's largest. DD-PBE0 has nearly HSE06's share of exact exchange in this host, so their agreement is little test.", "DD-PBE0": {"overlap_of_the_atoms'_spins": 0.99, "shells_with_the_same_sign_of_a": "6 of 6", "same_strongest_shell": true, "mean_change_in_the_largest_principal_value_percent": 1}, "r²SCAN": {"overlap_of_the_atoms'_spins": 0.9, "shells_with_the_same_sign_of_a": "6 of 6", "same_strongest_shell": true, "mean_change_in_the_largest_principal_value_percent": 12}, "PBEsol": {"overlap_of_the_atoms'_spins": 0.79, "shells_with_the_same_sign_of_a": "6 of 6", "same_strongest_shell": true, "mean_change_in_the_largest_principal_value_percent": 17}}, "host_crystal": {"space_group": "Ia-3", "primitive_cell_Å": ["5.0785 5.0785 5.0785", "5.0785 -5.0785 -5.0785", "-5.0785 5.0785 -5.0785"], "supercell_matrix": [[-1, 1, 0], [-1, -1, -2], [-1, -2, -1]], "nearest_image_Å": 14.4}, "run_times": ["a rough start in PBEsol or PBEsol+U, an HSE06 relaxation, and the couplings in HSE06 and then in the three other methods, in VASP (160 atoms): 6,539 s on 32 vCPUs (AMD EPYC)."]}